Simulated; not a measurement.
{"series": "Responses to fields and strains: ZrO2 with n La on cation sites and n V on cation sites, in a cell of 32 formula units, stress-free", "what_changes": "the number n", "about": "These values are gathered from the members' own records, and the series may have further members that aren't given here. A pair of members is compared in the methods that have both. The methods disagree on it if two put it in opposite orders, each by more than any stated margin, and it's otherwise too close to tell if one is within that margin. Signs are counted likewise. A percentage is null where the mean size is within the margin. Agreement between methods doesn't show that they're right.", "quantities": [{"quantity": "the polar phase's mean static permittivity", "methods_and_checks": ["DFT, for one domain at 0 K, from structures that the learned potential PET-MAD proposed. Each functional has its own relaxations. Against measurements, the static permittivity of stress-free cells in r²SCAN+rVV10 had errors of −31 to +145% (8 values) in HfO2 and its alloys and −11 to +27% (6 values) in ZrO2 and its alloys."], "members": [{"member": "n = 0 (Zr32O64)", "r²SCAN+rVV10": 25.0, "r²SCAN": 25.8, "PBEsol": 26.4, "LDA": 24.5, "HSE06": 24.8}, {"member": "n = 1 (Zr30LaVO64)", "r²SCAN+rVV10": 28.4, "r²SCAN": 29.2, "PBEsol": 30.3, "LDA": 28.7, "HSE06": 28.1}, {"member": "n = 2 (Zr28La2V2O64)", "note": "No value in r²SCAN+rVV10. It relaxed to a structure nearer to the tetragonal phase."}, {"member": "n = 3 (Zr26La3V3O64)", "note": "In r²SCAN+rVV10, r²SCAN and PBEsol the polar cell lies 26 to 34% of the way from the pure phase to the tetragonal phase, so its piezoelectric constants can be far from an undistorted one's.", "r²SCAN+rVV10": 33.5, "r²SCAN": 36.0, "PBEsol": 34.5, "LDA": 30.9}], "agreement": {"margin": 0.3, "all methods": {"on_each_member's_sign": {"agree": 3, "disagree": 0}, "on_each_pair's_order": {"agree": 3, "disagree": 0}}, "r²SCAN against r²SCAN+rVV10": {"on_each_member's_sign": {"agree": 3, "disagree": 0}, "on_each_pair's_order": {"agree": 3, "disagree": 0}, "mean_difference": 1.37, "mean_absolute_difference_as_percent_of_the_mean_size": 4.7, "mean_absolute_difference_in_changes_between_members_as_percent_of_their_mean_size": 20.0}, "PBEsol against r²SCAN+rVV10": {"on_each_member's_sign": {"agree": 3, "disagree": 0}, "on_each_pair's_order": {"agree": 3, "disagree": 0}, "mean_difference": 1.43, "mean_absolute_difference_as_percent_of_the_mean_size": 4.9, "mean_absolute_difference_in_changes_between_members_as_percent_of_their_mean_size": 10.6}, "LDA against r²SCAN+rVV10": {"on_each_member's_sign": {"agree": 3, "disagree": 0}, "on_each_pair's_order": {"agree": 3, "disagree": 0}, "mean_difference": -0.933, "mean_absolute_difference_as_percent_of_the_mean_size": 3.9, "mean_absolute_difference_in_changes_between_members_as_percent_of_their_mean_size": 34.1}, "HSE06 against r²SCAN+rVV10": {"on_each_member's_sign": {"agree": 2, "disagree": 0}, "on_each_pair's_order": {"agree": 1, "disagree": 0}, "mean_difference": -0.25, "mean_absolute_difference_as_percent_of_the_mean_size": 0.9, "mean_absolute_difference_in_changes_between_members_as_percent_of_their_mean_size": 2.9}}}, {"quantity": "the polar phase's e33, in C/m²", "methods_and_checks": ["DFT, for one domain at 0 K, from structures that the learned potential PET-MAD proposed. Each functional has its own relaxations. Signs are for an axis along the polarisation, as counted from the fluorite structure. This quantity wasn't checked against measurements in HfO2 or ZrO2."], "members": [{"member": "n = 0 (Zr32O64)", "r²SCAN+rVV10": -1.66, "r²SCAN": -1.48, "PBEsol": -1.56, "LDA": -1.78, "HSE06": -1.41}, {"member": "n = 1 (Zr30LaVO64)", "r²SCAN+rVV10": -1.96, "r²SCAN": -1.7, "PBEsol": -1.87, "LDA": -2.2, "HSE06": -1.57}, {"member": "n = 2 (Zr28La2V2O64)", "note": "No value in r²SCAN+rVV10. It relaxed to a structure nearer to the tetragonal phase."}, {"member": "n = 3 (Zr26La3V3O64)", "note": "In r²SCAN+rVV10, r²SCAN and PBEsol the polar cell lies 26 to 34% of the way from the pure phase to the tetragonal phase, so its piezoelectric constants can be far from an undistorted one's.", "r²SCAN+rVV10": -1.69, "r²SCAN": -1.89, "PBEsol": -1.57, "LDA": -1.61}], "agreement": {"margin": 0.015, "all methods": {"on_each_member's_sign": {"agree": 3, "disagree": 0}, "on_each_pair's_order": {"agree": 1, "disagree": 2}}, "r²SCAN against r²SCAN+rVV10": {"on_each_member's_sign": {"agree": 3, "disagree": 0}, "on_each_pair's_order": {"agree": 2, "disagree": 1}, "mean_difference": 0.08, "mean_absolute_difference_as_percent_of_the_mean_size": 12.1, "mean_absolute_difference_in_changes_between_members_as_percent_of_their_mean_size": 153.3}, "PBEsol against r²SCAN+rVV10": {"on_each_member's_sign": {"agree": 3, "disagree": 0}, "on_each_pair's_order": {"agree": 2, "disagree": 0, "too_close_to_tell": 1}, "mean_difference": 0.103, "mean_absolute_difference_as_percent_of_the_mean_size": 5.8, "mean_absolute_difference_in_changes_between_members_as_percent_of_their_mean_size": 10.0}, "LDA against r²SCAN+rVV10": {"on_each_member's_sign": {"agree": 3, "disagree": 0}, "on_each_pair's_order": {"agree": 2, "disagree": 1}, "mean_difference": -0.0933, "mean_absolute_difference_as_percent_of_the_mean_size": 8.3, "mean_absolute_difference_in_changes_between_members_as_percent_of_their_mean_size": 106.7}, "HSE06 against r²SCAN+rVV10": {"on_each_member's_sign": {"agree": 2, "disagree": 0}, "on_each_pair's_order": {"agree": 1, "disagree": 0}, "mean_difference": 0.32, "mean_absolute_difference_as_percent_of_the_mean_size": 17.7, "mean_absolute_difference_in_changes_between_members_as_percent_of_their_mean_size": 46.7}}}, {"quantity": "the polar phase's d33 with its plane clamped, in pm/V", "methods_and_checks": ["DFT, for one domain at 0 K, from structures that the learned potential PET-MAD proposed. Each functional has its own relaxations. Signs are for an axis along the polarisation, as counted from the fluorite structure. This quantity wasn't checked against measurements in HfO2 or ZrO2."], "members": [{"member": "n = 0 (Zr32O64)", "r²SCAN+rVV10": -4.43, "r²SCAN": -3.9, "PBEsol": -4.29, "LDA": -4.76, "HSE06": -3.56}, {"member": "n = 1 (Zr30LaVO64)", "r²SCAN+rVV10": -5.53, "r²SCAN": -4.75, "PBEsol": -5.45, "LDA": -6.26, "HSE06": -4.23}, {"member": "n = 2 (Zr28La2V2O64)", "note": "No value in r²SCAN+rVV10. It relaxed to a structure nearer to the tetragonal phase."}, {"member": "n = 3 (Zr26La3V3O64)", "note": "In r²SCAN+rVV10, r²SCAN and PBEsol the polar cell lies 26 to 34% of the way from the pure phase to the tetragonal phase, so its piezoelectric constants can be far from an undistorted one's. The polar phase's softest strain has a modulus of 30 GPa in r²SCAN+rVV10, 16 GPa in r²SCAN, 30 GPa in PBEsol and 46 GPa in LDA, so the constants d that involve it are uncertain.", "r²SCAN+rVV10": -6.93, "r²SCAN": -11.22, "PBEsol": -6.3, "LDA": -5.3}], "agreement": {"margin": 0.05, "all methods": {"on_each_member's_sign": {"agree": 3, "disagree": 0}, "on_each_pair's_order": {"agree": 2, "disagree": 1}}, "r²SCAN against r²SCAN+rVV10": {"on_each_member's_sign": {"agree": 3, "disagree": 0}, "on_each_pair's_order": {"agree": 3, "disagree": 0}, "mean_difference": -0.993, "mean_absolute_difference_as_percent_of_the_mean_size": 33.2, "mean_absolute_difference_in_changes_between_members_as_percent_of_their_mean_size": 202.8}, "PBEsol against r²SCAN+rVV10": {"on_each_member's_sign": {"agree": 3, "disagree": 0}, "on_each_pair's_order": {"agree": 3, "disagree": 0}, "mean_difference": 0.283, "mean_absolute_difference_as_percent_of_the_mean_size": 5.0, "mean_absolute_difference_in_changes_between_members_as_percent_of_their_mean_size": 22.0}, "LDA against r²SCAN+rVV10": {"on_each_member's_sign": {"agree": 3, "disagree": 0}, "on_each_pair's_order": {"agree": 2, "disagree": 1}, "mean_difference": 0.19, "mean_absolute_difference_as_percent_of_the_mean_size": 15.9, "mean_absolute_difference_in_changes_between_members_as_percent_of_their_mean_size": 94.4}, "HSE06 against r²SCAN+rVV10": {"on_each_member's_sign": {"agree": 2, "disagree": 0}, "on_each_pair's_order": {"agree": 1, "disagree": 0}, "mean_difference": 1.08, "mean_absolute_difference_as_percent_of_the_mean_size": 21.8, "mean_absolute_difference_in_changes_between_members_as_percent_of_their_mean_size": 39.1}}}, {"quantity": "the tetragonal phase's mean static permittivity", "methods_and_checks": ["DFT, for one domain at 0 K, from structures that the learned potential PET-MAD proposed. Each functional has its own relaxations. Against measurements, the static permittivity of stress-free cells in r²SCAN+rVV10 had errors of −31 to +145% (8 values) in HfO2 and its alloys and −11 to +27% (6 values) in ZrO2 and its alloys."], "members": [{"member": "n = 0 (Zr32O64)", "r²SCAN+rVV10": 48.7, "r²SCAN": 56.8, "PBEsol": 51.5, "LDA": 40.2, "HSE06": 52.3}, {"member": "n = 1 (Zr30LaVO64)", "r²SCAN+rVV10": 42.2, "r²SCAN": 47.2, "PBEsol": 45.0, "LDA": 35.6, "HSE06": 44.9}, {"member": "n = 2 (Zr28La2V2O64)", "note": "In r²SCAN and HSE06 the tetragonal cell has distorted with the cell's own period, and only 75 to 79% of the Hf and Zr that could have eight bonds keep them. That can halve its permittivity. The other methods are in a less distorted form.", "r²SCAN+rVV10": 37.8, "r²SCAN": 40.0, "PBEsol": 41.1, "LDA": 35.7, "HSE06": 40.2}, {"member": "n = 3 (Zr26La3V3O64)", "note": "In every method the tetragonal cell has distorted with the cell's own period, and only 58 to 73% of the Hf and Zr that could have eight bonds keep them. That can halve its permittivity.", "r²SCAN+rVV10": 34.8, "r²SCAN": 36.0, "PBEsol": 36.7, "LDA": 33.6, "HSE06": 34.8}], "agreement": {"margin": 0.4, "all methods": {"on_each_member's_sign": {"agree": 4, "disagree": 0}, "on_each_pair's_order": {"agree": 5, "disagree": 0, "too_close_to_tell": 1}}, "r²SCAN against r²SCAN+rVV10": {"on_each_member's_sign": {"agree": 4, "disagree": 0}, "on_each_pair's_order": {"agree": 6, "disagree": 0}, "mean_difference": 4.12, "mean_absolute_difference_as_percent_of_the_mean_size": 10.1, "mean_absolute_difference_in_changes_between_members_as_percent_of_their_mean_size": 51.0}, "PBEsol against r²SCAN+rVV10": {"on_each_member's_sign": {"agree": 4, "disagree": 0}, "on_each_pair's_order": {"agree": 6, "disagree": 0}, "mean_difference": 2.7, "mean_absolute_difference_as_percent_of_the_mean_size": 6.6, "mean_absolute_difference_in_changes_between_members_as_percent_of_their_mean_size": 9.1}, "LDA against r²SCAN+rVV10": {"on_each_member's_sign": {"agree": 4, "disagree": 0}, "on_each_pair's_order": {"agree": 5, "disagree": 0, "too_close_to_tell": 1}, "mean_difference": -4.6, "mean_absolute_difference_as_percent_of_the_mean_size": 11.3, "mean_absolute_difference_in_changes_between_members_as_percent_of_their_mean_size": 57.3}, "HSE06 against r²SCAN+rVV10": {"on_each_member's_sign": {"agree": 4, "disagree": 0}, "on_each_pair's_order": {"agree": 6, "disagree": 0}, "mean_difference": 2.17, "mean_absolute_difference_as_percent_of_the_mean_size": 5.3, "mean_absolute_difference_in_changes_between_members_as_percent_of_their_mean_size": 24.1}}}, {"quantity": "the monoclinic phase's mean static permittivity", "methods_and_checks": ["DFT, for one domain at 0 K, from structures that the learned potential PET-MAD proposed. Each functional has its own relaxations. Against measurements, the static permittivity of stress-free cells in r²SCAN+rVV10 had errors of −31 to +145% (8 values) in HfO2 and its alloys and −11 to +27% (6 values) in ZrO2 and its alloys."], "members": [{"member": "n = 0 (Zr32O64)", "r²SCAN+rVV10": 19.8, "r²SCAN": 20.1, "PBEsol": 20.6, "LDA": 19.5, "HSE06": 19.2}, {"member": "n = 1 (Zr30LaVO64)", "r²SCAN+rVV10": 21.7, "r²SCAN": 22.1, "PBEsol": 22.9, "LDA": 21.4, "HSE06": 21.4}, {"member": "n = 2 (Zr28La2V2O64)", "r²SCAN+rVV10": 22.4, "r²SCAN": 22.9, "PBEsol": 23.3, "LDA": 22.2, "HSE06": 22.3}, {"member": "n = 3 (Zr26La3V3O64)", "r²SCAN+rVV10": 25.5, "r²SCAN": 25.2, "PBEsol": 25.6, "LDA": 25.4, "HSE06": 23.9}], "agreement": {"margin": 0.2, "all methods": {"on_each_member's_sign": {"agree": 4, "disagree": 0}, "on_each_pair's_order": {"agree": 6, "disagree": 0}}, "r²SCAN against r²SCAN+rVV10": {"on_each_member's_sign": {"agree": 4, "disagree": 0}, "on_each_pair's_order": {"agree": 6, "disagree": 0}, "mean_difference": 0.225, "mean_absolute_difference_as_percent_of_the_mean_size": 1.7, "mean_absolute_difference_in_changes_between_members_as_percent_of_their_mean_size": 14.0}, "PBEsol against r²SCAN+rVV10": {"on_each_member's_sign": {"agree": 4, "disagree": 0}, "on_each_pair's_order": {"agree": 6, "disagree": 0}, "mean_difference": 0.75, "mean_absolute_difference_as_percent_of_the_mean_size": 3.4, "mean_absolute_difference_in_changes_between_members_as_percent_of_their_mean_size": 19.1}, "LDA against r²SCAN+rVV10": {"on_each_member's_sign": {"agree": 4, "disagree": 0}, "on_each_pair's_order": {"agree": 6, "disagree": 0}, "mean_difference": -0.225, "mean_absolute_difference_as_percent_of_the_mean_size": 1.0, "mean_absolute_difference_in_changes_between_members_as_percent_of_their_mean_size": 3.9}, "HSE06 against r²SCAN+rVV10": {"on_each_member's_sign": {"agree": 4, "disagree": 0}, "on_each_pair's_order": {"agree": 6, "disagree": 0}, "mean_difference": -0.65, "mean_absolute_difference_as_percent_of_the_mean_size": 2.9, "mean_absolute_difference_in_changes_between_members_as_percent_of_their_mean_size": 27.0}}}]}